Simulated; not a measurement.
{"formula": "Rb2KHoF6", "space_group": "Fm-3m", "property": "relaxed structure and formation energy", "method": {"name": "r²SCAN", "program": "our DFT code", "known_error": "On compounds of trivalent lanthanides with 4f in the core in our tests, it missed measured volumes by 1.5% and five formation enthalpies by 0.1 eV per atom on average. Its competing phases and elements may have used one too. Put on one zero, their energies agreed within 0.13 meV per atom in nine of ten, but about one magnetic run in fifty ended in another state."}, "notes": ["A learned potential took the relaxation's first steps, and DFT finished it. No distortion of lower symmetry was looked for, except any that an order of spins or orbitals brings, so the crystal may be unstable against one.", "The hull is built from a list of measured and predicted phases of these elements, in the same method. Most of those were relaxed by a learned potential and then loosely by DFT, which in a few left the potential's cell as it was.", "Ho is calculated as trivalent, with its 4f electrons held in the core, so their moment and levels are left out. Its PAW file is pslibrary's, regenerated with an added f projector that was set by agreement with VASP.", "Holding 4f in the core leaves false steps in formation energy from one lanthanide to the next. The energy above the hull mostly cancels these steps. A frozen 4f shell overstates the lanthanides' contraction. In our r²SCAN tests against measured cells, insulators' volumes were typically 2% too large with Pr or Nd and 1 to 2% too small with Dy to Tm, against 0.5% too large with Y, La or Lu.", "The gap in r²SCAN is usually too narrow, but the 4f levels that are left out, above all Pr's and Tb's, can really lie inside a wide gap, and make the real one narrower still."], "caution": "Some of these results are doubtful; see the notes after them.", "values": {"formation_energy_eV_per_atom": -3.57, "energy_above_hull_meV_per_atom": 29, "band_gap_eV": 7.02, "gap_is_direct": true, "least_direct_gap_eV": 7.02, "density_g_per_cm3": 4.05, "volume_Å3_per_atom": 20.06, "magnetic_order_without_4f_moments": "none", "dimensions_of_bonding": 3, "is_polar": false, "nearest_neighbours_Å": {"Ho–F": 2.14, "K–F": 2.5, "Rb–F": 3.29}, "neighbours": {"Rb": "12 F at 3.29 Å [RbF₁₂ cuboctahedron]", "K": "6 F at 2.50 Å [KF₆ octahedron]", "Ho": "6 F at 2.14 Å [HoF₆ octahedron]", "F": "1 Ho at 2.14 Å, 1 K at 2.50 Å and 4 Rb at 3.29 Å"}, "lowest_mixture_of_other_formulas": [{"formula": "Rb3HoF6", "space_group": "P2_1/c", "share_of_atoms": 0.5, "formation_energy_eV_per_atom": -3.583, "structure_is_from": "Alexandria"}, {"formula": "K2HoF5", "space_group": "Pnma", "share_of_atoms": 0.4, "formation_energy_eV_per_atom": -3.798, "structure_is_from": "the Materials Project"}, {"formula": "RbF", "space_group": "Fm-3m", "share_of_atoms": 0.1, "formation_energy_eV_per_atom": -2.87, "structure_is_from": "the Materials Project"}], "energy_above_that_mixture_meV_per_atom": 28}, "structure": {"cell": {"a": 9.293}, "sites": [["Rb", "8c", 0.25, 0.25, 0.25], ["K", "4a", 0, 0, 0], ["Ho", "4b", 0.5, 0.5, 0.5], ["F", "24e", 0.2694, 0, 0]], "relaxed_in": "r²SCAN", "before_relaxation": {"source": "a calculated one from the Open Quantum Materials Database", "space_group": "Fm-3m", "cell": {"a": 9.074}, "sites": [["Rb", "8c", 0.25, 0.25, 0.25], ["K", "4a", 0, 0, 0], ["Ho", "4b", 0.5, 0.5, 0.5], ["F", "24e", 0.2655, 0, 0]]}}, "notes_on_the_results": {"notes": ["The formation energy is relative to bcc Rb, bcc K, hcp Ho (taken without spin, though weak 5d moments would lower it by about 20 meV per atom) and F₂ molecules.", "The crystal lies 29 meV per atom above another structure of this formula, one built by analogy with a form of Rb₂KYF₆, in space group P2_1/c. That structure has a formation energy of −3.599 eV per atom and 19.7 Å³ per atom, and is listed with 20 atoms in its primitive cell. On its own mesh of k-points, that structure's gap is 7.3 eV in r²SCAN.", "No moments survive from a start with parallel spins.", "The band gap is direct, at Γ."]}, "run_times": {"relaxation_and_ground_state": ["Our DFT code, r²SCAN single point, 2 runs (10 atoms): 9 s (4×4×4 k-mesh, spin-polarised) and 11 s (6×6×6 k-mesh) on 4 vCPUs (AMD EPYC).", "Our DFT code, r²SCAN relaxation (10 atoms, 4×4×4 k-mesh, 5 steps): 9 s on 4 vCPUs (AMD EPYC).", "Our DFT code, r²SCAN single point with band energies, 2 runs (10 atoms, 4×4×4 k-mesh): 8 s (bands at 2 k-points) and 9 s (bands at 32 k-points) on 4 vCPUs (AMD EPYC).", "Together these used 3.1 vCPU-minutes."]}}